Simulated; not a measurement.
{"formula": "CsBO2", "space_group": "R-3c", "property": "band gap", "method": {"name": "HSE06, without phonons or spin–orbit coupling, but for the values that name the coupling", "program": "dft"}, "notes": ["Coordinates of k are in the reciprocal axes of the conventional cell."], "structure": {"cell": {"a": 13.704, "c": 8.364}, "sites": [["Cs", "18e", 0.4407, 0, 0.25], ["B", "18e", 0.1056, 0, 0.25], ["O", "18e", 0.2017, 0, 0.25], ["O", "18e", 0.8992, 0, 0.25]], "relaxed_in": "r²SCAN", "starting_structure": "a measured one from the Crystallography Open Database"}, "values": {"band_gap_eV": 5.51, "gap_type": "direct", "valence_top_at": "Γ", "conduction_bottom_at": "Γ", "least_direct_gap_eV": 5.51, "band_gap_with_spin_orbit_eV": 5.5}, "ground_state": {"method": "r²SCAN", "program": "dft", "energy_above_hull_meV_per_atom": 0, "band_gap_eV": 4.39, "magnetic_order": "none"}, "notes_on_the_results": {"notes": ["The valence bands are as high at the zone-boundary point k = (0, 1, 0.5), to within 0.01 eV.", "The gap with spin–orbit coupling is HSE06's, less the 0.01 eV that the coupling takes from the gap in r²SCAN on this structure."], "on_the_method": {"known_error": "In our tests on crystals other than halides to which it gave 4 to 6 eV, HSE06 missed 14 measured band gaps by 0.4 eV on average, nearly always too narrow, and 28 edges of absorption by as much, either way."}}, "run_times": {"this_property": ["HSE06 single point with band energies (24 atoms, 3×3×3 k-mesh, bands at 3 k-points): 26 s on 16 vCPUs (AMD EPYC).", "r²SCAN+SOC single point with band energies (24 atoms, 3×3×3 k-mesh, with a search for the band edges over many further k-points): 17 s on 16 vCPUs (AMD EPYC).", "Together these used 11 vCPU-minutes.", "Of these, the runs added for a study of the band edges with spin–orbit coupling (methods run: r²SCAN+SOC) used 4.5 vCPU-minutes.", "A calculation may also rest on runs that weren't added for it."]}}